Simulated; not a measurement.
{"material": "amorphous Sn₆₄W₂₀Al₁₆ oxide", "family": "amorphous oxide semiconductors", "design": {"base": "Sn", "second": "Al", "second_percent": 16, "third": "W", "third_percent": 20, "fourth": null, "fourth_percent": 0}, "nominal_atomic_percent": {"Al": 5.13, "O": 67.95, "Sn": 20.51, "W": 6.41}, "method": "The learned potential PET-MAD-S 1.6 cooled 6 melts of about 100 atoms (starting temperature 3300 to 3800 K) at 72 to 85 K/ps, with its pressure corrected to DFT's, to 45% of their starting temperature, and then to 300 K in a few ps. r²SCAN+rVV10 then relaxed each glass's atoms and volume at 0 K. Springs kept the hot anions from pairing. So fast a quench leaves more disorder than a real glass has, and the composition may really crystallise or unmix. VASP then calculated the cells in r²SCAN+rVV10 at one k-point, without spin. A cell counts as relaxed if no force is over 0.15 eV/Å. A learned potential proposes how the ions follow a strain or a field, and directions in which it slides are pinned. That can leave one cell's modulus a fifth too high. The moduli are Voigt's averages, an upper bound. Neighbours are counted within 1.32 times the cation's usual distance to its three nearest anions, and their means are over the cations. The mean bond length averages each kind of bond's median. The formation energy is from the elements' crystals and molecules, whose runs had their own cutoff and k-meshes, with no correction. The electrons' responses are plain r²SCAN's. The spectrum is of independent electrons on a finer mesh, with the empty bands raised by HSE06's shift. Tauc's line is fitted where α is 30,000 to 200,000 per cm, and no gap is given where it ends well below the cells' lowest transitions. The index is at 633 nm, from ε∞ in a finite field, with that spectrum's dispersion.", "check_against_measurements": {"summary": "Against measurements on dense films and bulk glasses of oxides and oxynitrides, this method's mean error, and its root-mean-square error in a change, were: density 1% low and 5% (45 cases); Young's modulus 18% low and 21% (29 cases); index 1% high and 3% (34 cases); dielectric constant κ 3% low and 37% (76 cases); Tauc gap 13% low and 23% (31 cases, and 1 with no value). Over amorphous materials of all sorts, they were 1% high and 2% for 50 bond lengths, and 1% high and 13% for 53 coordination numbers. No formation energy or thermal conductivity was compared.", "properties": {"density": {"bar": "met", "least_change_taken_as_resolved": "12%"}, "Young's modulus": {"bar": "missed, with an error in a change of 21% (23% among films), against a bar of 11% and 64% for predicting no change", "least_change_taken_as_resolved": "26%"}, "refractive index": {"bar": "missed, with an error in a change of 4.1% among films, against a bar of 3.5% and 19% for predicting no change", "least_change_taken_as_resolved": "7%"}, "dielectric constant κ": {"bar": "missed, with an error in a change of 37% (45% among films), against a bar of 15% and 90% for predicting no change", "least_change_taken_as_resolved": "57%"}, "mean bond length": {"bar": "missed, with an error in a change of 2.7% among films, against a bar of 2% and 22% for predicting no change", "least_change_taken_as_resolved": "4%"}, "mean coordination number": {"bar": "missed, with an error in a change of 13% (15% among films), against a bar of 10% and 69% for predicting no change", "least_change_taken_as_resolved": "17%"}}}, "density_g_per_cm3": {"mean": 6.128, "standard_error": 0.087, "cells": 6}, "youngs_modulus_gpa": {"mean": 103.768, "standard_error": 3.486, "cells": 6}, "refractive_index": {"mean": 1.977, "standard_error": 0.011, "cells": 4}, "static_dielectric_constant": {"mean": 12.185, "standard_error": 0.233, "cells": 4}, "tauc_gap_ev": {"mean": 3.411, "standard_error": 0.067, "cells": 4}, "mean_coordination": {"mean": 5.453, "standard_error": 0.046, "cells": 6}, "mean_bond_length_angstrom": {"mean": 1.984, "standard_error": 0.004, "cells": 6}, "formation_energy_ev_per_atom": {"mean": -2.02, "standard_error": 0.008, "cells": 6}, "reuss_lower_bound_on_youngs_modulus_gpa": 96.231, "neighbours": {"Al": {"O": {"number": 4.967, "median_distance_angstrom": 1.847}}, "O": {"Al": {"number": 0.365, "median_distance_angstrom": 1.847}, "Sn": {"number": 1.725, "median_distance_angstrom": 2.057}, "W": {"number": 0.475, "median_distance_angstrom": 1.824}}, "Sn": {"O": {"number": 5.724, "median_distance_angstrom": 2.057}}, "W": {"O": {"number": 4.974, "median_distance_angstrom": 1.824}}}, "spectrum": {"note": "Near and below the gap it includes the defect states that so fast a quench leaves.", "photon_energy_ev": [2.4, 2.9, 3.4, 3.9, 4.4, 4.9, 5.4, 5.9, 6.4], "epsilon_2": [0.0, 0.004, 0.042, 0.233, 0.675, 1.19, 2.027, 2.754, 3.199]}, "notes_on_the_results": {"remarks": ["HSE06's highest filled and lowest empty levels at Γ, which may be a defect's, lie 3.22, 2.81, 2.81, 3.24 eV apart in the cells. It puts the six levels on each side of the gap 1.11 eV further apart, on average, than r²SCAN does.", "Tauc's line is fitted to the cells' mean r²SCAN spectrum of independent electrons, raised by that much, where α is 30,000 to 200,000 cm⁻¹. α first reaches 10,000 cm⁻¹ at 3.70 eV and 100,000 cm⁻¹ at 4.75 eV.", "The cells' own indices are 1.952, 1.987, 1.969, 2.001, and those cells' mean density is 6.061 g/cm³."]}, "run_times": ["melt and quench on the learned potential PET-MAD-S 1.6 (with VASP's single points, to correct its pressure), 6 runs (98 to 102 atoms): 2,033 to 4,803 s each on 16 vCPUs (AMD EPYC, Intel Xeon).", "r²SCAN+rVV10 relaxation in VASP, 6 runs (98 to 102 atoms): 303 to 3,990 s each on 16 vCPUs (AMD EPYC, Intel Xeon).", "r²SCAN response to a field in VASP, 4 runs (98 to 102 atoms): 1,471 to 3,350 s each on 16 vCPUs (AMD EPYC, Intel Xeon).", "r²SCAN+rVV10 force constants in VASP, 4 runs (98 to 102 atoms): 682 to 744 s each on 16 vCPUs (AMD EPYC, Intel Xeon).", "r²SCAN+rVV10 elastic constants in VASP, 6 runs (98 to 102 atoms): 1,141 to 2,550 s each on 16 vCPUs (AMD EPYC, Intel Xeon).", "HSE06 levels in VASP, 4 runs (98 to 102 atoms): 161 to 425 s each on 16 vCPUs (AMD EPYC, Intel Xeon).", "r²SCAN optical spectrum in VASP, 4 runs (98 to 102 atoms): 1,279 to 2,205 s each on 16 vCPUs (AMD EPYC, Intel Xeon)."]}